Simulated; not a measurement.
{"formula": "Co3Si", "space_group": "P6_3/mmc", "property": "magnetic moments under pressure", "method": {"name": "r²SCAN, from cells of slightly less and more volume with the shape and atoms relaxed, at 0 K", "program": "dft", "known_error": "In our tests of r²SCAN on three strongly magnetic metals, the net moment's fall with pressure was within 12% of the measured one in two of them, but three times too small in YFe₂, and in 29 crystals whose d ln m/d ln V was 1 or more, another meta-GGA found no magnetic order in half, and typically differed by a factor of two in the rest."}, "notes": ["The remaining notes are on the crystal's structure and ground state.", "A real form can lie above another if it is made at high pressure or temperature. DFT can also misrank two forms, as r²SCAN puts rutile above anatase, and hcp Co above bcc.", "r²SCAN puts the magnetic metals Cr, Fe and Co too low in energy beside many of their compounds, so one that has been made can seem unstable, most of all where that element is among its competing phases.", "r²SCAN can give a metal moments that are too large, or that the real one lacks, and can choose the wrong order."], "structure": {"cell": {"a": 4.91, "c": 4.058}, "sites": [["Co", "6h", 0.8311, 0.6622, 0.25], ["Si", "2c", "1/3", "2/3", 0.25]], "relaxed_in": "r²SCAN", "starting_structure": "a calculated one from the Materials Project"}, "values": {"log_moment_slope_with_log_volume": 1.24, "hydrostatic_bulk_modulus_GPa": 219}, "ground_state": {"method": "r²SCAN", "program": "dft", "energy_above_hull_meV_per_atom": 96, "magnetic_order": "ferromagnetic"}, "notes_on_the_results": {"notes": ["With 2% less and more volume (steps of 0.02 in ln V), and the shape and atoms relaxed, in the same magnetic order, the pressure changes by +4.55 and −4.19 GPa, which is a bulk modulus of 219 GPa. Each 1% of volume changes a by 0.31% and c by 0.38%.", "The integral of the spin density's size, which is 1.17 μB per atom, changes by −2.53% when squeezed and by +2.43% when stretched, so d ln m/d ln V is 1.24. The net moment changes by −0.100 and +0.096 μB per formula unit.", "The remaining notes are on the crystal's structure and ground state.", "The crystal lies 96 meV per atom above another structure of this formula, one built by analogy with a form of Fe₃Si, in space group Fm-3m."]}, "run_times": {"this_property": ["r²SCAN relaxation in a fixed cell, 7 runs (8 atoms, 1,200 k-points, spin-polarised): from 12 s (1 step) to 44 s (3 steps) on 16 vCPUs, summing to 2.5 min."]}}